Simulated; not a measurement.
{"formula": "NaTlMn2I8", "space_group": "P-3", "property": "plasma frequency and Fermi velocity", "method": {"name": "r²SCAN+U+rVV10 (U = 1.7 eV on Mn)", "program": "The DFT code and BoltzTraP2 26.3.1", "known_error": "In our tests on 28 metals, its plasma frequencies missed the measured ones by 13% in the median and were mostly too high, most of all in the magnets Fe and FeSn, at 1.7 and 2.6 times the measured."}, "notes": ["BoltzTraP2 interpolated the bands from 220 irreducible k-points. The sums over the Fermi surface are at 300 K, without spin–orbit coupling. The plasma frequency is Drude's, unscreened. All electrons are taken to have one mean free path λ, which isn't calculated. Correlations that make electrons heavier are left out.", "These figures depend on the U, and this method can leave a real Mott insulator metallic.", "These are the figures of the magnetic order that is given, and can change much with that order.", "The remaining notes are on the crystal's structure and ground state.", "r²SCAN+U+rVV10 can choose the wrong magnetic order, or give one to a crystal that really has none."], "caution": "The crystal's structure or ground state is in some doubt; see the notes after the results.", "values": {"plasma_frequency_eV": 1.26, "rms_fermi_velocity_1e5_m_per_s": 2.39, "resistivity_times_mean_free_path_1e-16_ohm_m2": 87.1, "lowest_plasma_frequency_eV": 0.45, "highest_plasma_frequency_eV": 1.51, "resistivity_times_mean_free_path_along_best_axis_1e-16_ohm_m2": 64.1, "resistivity_times_mean_free_path_along_worst_axis_1e-16_ohm_m2": 309, "spin_polarisation_of_current_percent": 100}, "structure": {"cell": {"a": 7.045, "c": 10.978}, "sites": [["Na", "1a", 0, 0, 0], ["Tl", "1b", 0, 0, 0.5], ["Mn", "2d", "1/3", "2/3", 0.2618], ["I", "2d", "1/3", "2/3", 0.5038], ["I", "6g", 0.0299, 0.3417, 0.8113]], "relaxed_in": "r²SCAN+U+rVV10 (U = 1.7 eV on Mn)", "starting_structure": "a calculated one from the Alexandria database"}, "ground_state": {"method": "r²SCAN+U+rVV10", "program": "dft", "energy_above_hull_meV_per_atom": 173, "magnetic_order": "ferromagnetic", "kind_of_order_is_decided_in_this_method": false}, "notes_on_the_results": {"notes": ["The plasma frequency is 1.51 eV in the ab plane and 0.45 along c, with a root mean square of 1.26.", "The resistivity times λ is 64.1 × 10⁻¹⁶ Ω m² in the ab plane and 309 along c, with a harmonic mean of 87.1.", "The mean plasma frequency is 1.26 eV for the majority spin and 0.00 eV for the minority spin, which add in squares. In these sums the two spins have 0.42 and 0.00 states per eV and atom. With one relaxation time, the current's spin polarisation is 100%, in favour of the majority spin.", "The remaining notes are on the crystal's structure and ground state.", "The magnetic order is undecided, since the lowest states are too close to rank with confidence.", "The Mn ions lie on a symmetry axis and, by a rough count from the net moment, may have their d level partly filled. Uniform strains that split it led to no clearly lower state, but no run started from a Jahn–Teller distortion that alternates from ion to ion. So r²SCAN+U+rVV10 could have missed a gap that needs such a distortion, or an order of the orbitals or charges.", "The crystal comes out as a metal with its U, which suits insulators: a U favours moments, and an order of charges or orbitals that would open a gap can be missed.", "Spin–orbit coupling takes the ground state's density of states at the Fermi level from 0.44 to 0.62 per eV per atom. So large a change may come from a sharp peak, and is then unreliable."]}, "run_times": {"this_property": ["r²SCAN+U+rVV10 single point with band energies, 5 runs (12 atoms, 192 k-points, spin-polarised): from 42 s (bands at 38 k-points) to 4.5 min (bands at 320 k-points) on 16 vCPUs (Intel Xeon), summing to 9.3 min.", "BoltzTraP2, band interpolation and Boltzmann transport, 3 runs (12 atoms, 12 bands): from 3 s (38 irreducible k-points) to 5 s (78 irreducible k-points) on 4 vCPUs (AMD EPYC), summing to 11 s.", "Together these used 2.5 vCPU-hours."]}}